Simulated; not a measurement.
{"formula": "YAgZn10", "space_group": "Pmmm", "property": "relaxed structure and formation energy", "method": {"name": "r²SCAN", "program": "dft", "known_error": "On alloys and other crystals with few anions or none in our tests, it missed measured formation enthalpies by 0.05 eV per atom and volumes by 1.5% on average. Its competing phases and elements may have used any of our builds. Put on one zero, their energies agreed within 0.13 meV per atom in nine of ten, but about one magnetic run in fifty ended in another state."}, "notes": ["A learned potential took the relaxation's first steps, and DFT finished it. No distortion of lower symmetry was looked for, except any that an order of spins or orbitals brings, so the crystal may be unstable against one.", "The hull is built from a list of measured and predicted phases of these elements, in the same method. Most of those were relaxed by a learned potential and then loosely by DFT, which in a few left the potential's cell as it was.", "In our tests the cohesive energies of 22 transition metals missed by 0.4 eV per atom on average, and a compound carries its elements' errors in proportion.", "The states at the Fermi level are averaged over about 0.1 eV.", "A label such as Zn1 counts that element's sites, in the structure's order.", "The formation energy is relative to hcp Y (ferromagnetic in r²SCAN, unlike the real metal; the moments lower that metal by about 40 meV per Y atom), fcc Ag and hcp Zn.", "Our list of phases has no other structure of this formula, so none was compared."], "values": {"formation_energy_eV_per_atom": -0.143, "energy_above_hull_meV_per_atom": 92, "cohesive_energy_eV_per_atom": 1.95, "band_gap_eV": 0.0, "states_at_fermi_level_per_eV_per_atom": 0.28, "unenhanced_sommerfeld_coefficient_mJ_per_K2_per_mol_of_atoms": 0.67, "density_g_per_cm3": 7.28, "volume_Å3_per_atom": 16.17, "magnetic_order": "none", "dimensions_of_bonding": 3, "is_polar": false, "nearest_neighbours_Å": {"Zn–Zn": 2.45, "Ag–Zn": 2.74, "Y–Zn": 3.1}, "neighbours": {"Y": "18 Zn at 3.10 to 3.30 Å", "Ag": "18 Zn (6 at 2.74 to 2.89 and 12 at 3.30 to 3.43 Å)", "Zn1": "8 Zn (4 at 2.53 and 4 at 2.66 Å) and 4 Ag at 3.30 Å [distorted icosahedron]", "Zn2": "8 Zn (4 at 2.54 and 4 at 2.77 Å) and 4 Y at 3.30 Å", "Zn3": "9 Zn at 2.53 to 2.87 Å, 2 Ag at 2.89 Å and 1 Y at 3.13 Å", "Zn4": "8 Zn (4 at 2.51, 2 at 2.77 and 2 at 2.87 Å), 1 Ag at 2.74 Å and 2 Y at 3.10 Å", "Zn5": "8 Zn at 2.45 to 2.66 Å, 2 Y at 3.27 Å and 2 Ag at 3.43 Å [distorted icosahedron]"}, "lowest_mixture_of_other_formulas": [{"formula": "Y2Zn17", "space_group": "R-3m", "share_of_atoms": 0.792, "formation_energy_eV_per_atom": -0.283, "structure_is_from": "the Materials Project"}, {"formula": "Ag6Zn7", "space_group": "R-3m", "share_of_atoms": 0.108, "formation_energy_eV_per_atom": -0.052, "structure_is_from": "Alexandria"}, {"formula": "AgZn2", "space_group": "Fd-3m", "share_of_atoms": 0.1, "formation_energy_eV_per_atom": -0.048, "structure_is_by_analogy": true}], "energy_above_that_mixture_meV_per_atom": 92}, "structure": {"cell": {"a": 4.224, "b": 5.064, "c": 9.069}, "sites": [["Y", "1a", 0, 0, 0], ["Ag", "1g", 0, 0.5, 0.5], ["Zn", "1d", 0.5, 0, 0.5], ["Zn", "1f", 0.5, 0.5, 0], ["Zn", "2q", 0, 0, 0.3455], ["Zn", "2r", 0, 0.5, 0.1976], ["Zn", "4v", 0.5, 0.2419, 0.24]], "relaxed_in": "r²SCAN", "before_relaxation": {"source": "a calculated one from the Alexandria database", "space_group": "Pmmm", "cell": {"a": 4.338, "b": 5.094, "c": 9.15}, "sites": [["Y", "1a", 0, 0, 0], ["Ag", "1g", 0, 0.5, 0.5], ["Zn", "1d", 0.5, 0, 0.5], ["Zn", "1f", 0.5, 0.5, 0], ["Zn", "2q", 0, 0, 0.3451], ["Zn", "2r", 0, 0.5, 0.1935], ["Zn", "4v", 0.5, 0.2422, 0.2398]]}}, "notes_on_the_results": {"notes": ["No lower state came from starting with parallel spins."]}, "run_times": {"relaxation_and_ground_state": ["The learned potential PET-MAD, first guess at the structure, which DFT may not use (12 atoms): 13 s on 4 vCPUs (Intel Xeon).", "r²SCAN single point, 5 runs (12 atoms): from 21 s (180 k-points, light settings) to 55 s (448 k-points) on 4 vCPUs (Intel Xeon), summing to 3.1 min.", "r²SCAN relaxation (12 atoms, 210 k-points, 5 steps): 15 s on 16 vCPUs (Intel Xeon).", "r²SCAN single point with band energies (12 atoms, 252 k-points, bands at 210 k-points): 12 s on 16 vCPUs (Intel Xeon).", "Together these used 20 vCPU-minutes."]}}